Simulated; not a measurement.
{"formula": "Mn3Co", "space_group": "Immm", "property": "relaxed structure and formation energy", "method": {"name": "r²SCAN", "program": "dft", "known_error": "On magnetic metals in our tests, it missed measured formation enthalpies by 0.08 eV per atom and volumes by 2% on average. Its competing phases and elements may have used any of our builds. Put on one zero, their energies agreed within 0.13 meV per atom in nine of ten, but about one magnetic run in fifty ended in another state."}, "notes": ["A learned potential took the relaxation's first steps, and DFT finished it. No distortion of lower symmetry was looked for, except any that an order of spins or orbitals brings, so the crystal may be unstable against one.", "The hull is built from a list of measured and predicted phases of these elements, in the same method. Most of those were relaxed by a learned potential and then loosely by DFT, which in a few left the potential's cell as it was.", "In our tests the cohesive energies of 22 transition metals missed by 0.4 eV per atom on average, and a compound carries its elements' errors in proportion.", "The states at the Fermi level are averaged over about 0.1 eV.", "A label such as Mn1 counts that element's sites, in the structure's order.", "The formation energy is relative to antiferromagnetic δ-Mn (lower in r²SCAN than its usual form) and ferromagnetic fcc Co (lower in r²SCAN than its usual form).", "r²SCAN puts the magnetic metals Cr, Fe and Co too low in energy beside many of their compounds, so one that has been made can seem unstable, most of all where that element is among its competing phases. In our tests, the formation energies of CoSb, Co₂P, Zr₂Co, HfCo₂, FeGe, FeSi and Cr₃Si lay about 0.1 to 0.2 eV per atom above measured ones, but those of Pt's alloys with Cr or Fe (CrPt₃, FePt, FePt₃ and Fe₃Pt) lay about as far below.", "r²SCAN can give a metal moments that are too large, or that the real one lacks, and can choose the wrong order.", "r²SCAN's large moments on Mn made several metals' volumes over 5% too large in our tests."], "values": {"formation_energy_eV_per_atom": -0.124, "energy_above_hull_meV_per_atom": 46, "cohesive_energy_eV_per_atom": 3.73, "band_gap_eV": 0.0, "states_at_fermi_level_per_eV_per_atom": 0.49, "unenhanced_sommerfeld_coefficient_mJ_per_K2_per_mol_of_atoms": 1.15, "density_g_per_cm3": 7.18, "volume_Å3_per_atom": 12.93, "magnetic_order": "antiferromagnetic", "kind_of_order_is_decided_in_this_method": true, "net_moment_μB_per_formula_unit": 0.0, "dimensions_of_bonding": 3, "is_polar": false, "nearest_neighbours_Å": {"Mn–Co": 2.53, "Mn–Mn": 2.57}, "neighbours": {"Mn1": "8 Mn (4 at 2.57 and 4 at 2.87 Å) and 4 Co at 2.58 Å", "Mn2": "4 Co (2 at 2.53 and 2 at 2.91 Å) and 8 Mn (2 at 2.57, 4 at 2.58 and 2 at 2.87 Å)", "Co": "12 Mn (4 at 2.53, 4 at 2.58 and 4 at 2.91 Å)"}, "shortest_distances_of_other_pairs_Å": {"Co–Co": 3.1}, "lowest_mixture_of_other_formulas": [{"formula": "Mn2Co", "space_group": "I4/mmm", "share_of_atoms": 0.75, "formation_energy_eV_per_atom": -0.227, "structure_is_from": "our own calculations"}, {"formula": "Mn", "share_of_atoms": 0.25}], "energy_above_that_mixture_meV_per_atom": 46}, "structure": {"cell": {"a": 3.101, "b": 4.113, "c": 8.11}, "sites": [["Mn", "2a", 0, 0, 0], ["Mn", "4j", 0.5, 0, 0.2534], ["Co", "2c", 0.5, 0.5, 0]], "relaxed_in": "r²SCAN", "before_relaxation": {"source": "a calculated one from the Alexandria database", "space_group": "Pmmn", "origin_choice": 2, "cell": {"a": 3.943, "b": 4.979, "c": 4.303}, "sites": [["Mn", "2a", 0.25, 0.25, 0.1743], ["Mn", "4e", 0.25, 0.5033, 0.6658], ["Co", "2b", 0.25, 0.75, 0.1681]]}}, "notes_on_the_results": {"notes": ["The crystal's relaxation began in space group Pmmn with 8 atoms in the primitive cell, and ended within 0.03 Å of the higher symmetry of space group Immm.", "Another structure of this formula, one from the Materials Project in space group Cmcm, lies 18 meV per atom above the crystal."]}, "run_times": {"relaxation_and_ground_state": ["The learned potential PET-OMat, first guess at the structure, which DFT may not use (8 atoms): 11 s on 4 vCPUs (AMD EPYC).", "r²SCAN single point (8 atoms, 120 k-points, spin-polarised): 3.0 min on 4 vCPUs (AMD EPYC).", "r²SCAN single point, 2 runs (8 atoms, spin-polarised, light settings): 84 s (420 k-points) and 1.7 min (504 k-points) on 16 vCPUs (AMD EPYC).", "r²SCAN relaxation, 11 runs (spin-polarised): from 14 s (8 atoms, 350 k-points, 5 steps) to 73 s (16 atoms, 200 k-points, 15 steps) on 16 vCPUs (AMD EPYC), summing to 6.6 min.", "r²SCAN single point, 52 runs (8 atoms, spin-polarised, light settings): from 9 s to 45 s (both of those: 420 k-points) on 4 vCPUs (AMD EPYC), summing to 18 min.", "r²SCAN single point, 15 runs (spin-polarised): from 9 s (16 atoms, 210 k-points, light settings) to 26 s (16 atoms, 240 k-points, light settings) on 16 vCPUs (AMD EPYC), summing to 4.5 min.", "r²SCAN single point, with its SCF unconverged, 2 runs (8 atoms, spin-polarised, light settings): 3.0 min (504 k-points) and 6.4 min (420 k-points) on 4 vCPUs (AMD EPYC).", "r²SCAN single point with band energies (8 atoms, 792 k-points, bands at 540 k-points, spin-polarised): 24 s on 16 vCPUs (AMD EPYC).", "Together these used 5.9 vCPU-hours."]}}